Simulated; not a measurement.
{"formula": "Fe6CoRh", "space_group": "P4/mmm", "property": "optical response and colour of a metal", "method": {"name": "r²SCAN", "program": "dft", "known_error": "In our tests on 21 metals, its reflectance near 633 nm missed the measured one by 4 percentage points in the median, but by 19 to 28 in copper, TiN and AuAl₂, and in an earlier test by 38 in VN."}, "notes": ["The spectrum is that of independent particles, without local fields or spin–orbit coupling. The free electrons' damping isn't calculated, but taken as 0.1 eV. The transitions between bands are smeared by 0.1 eV, and their lifetimes, which would smooth peaks and dips, are left out.", "A reflectance is a flat surface's at normal incidence, and the colour is that of its mirror reflection in daylight. They and ε are means over polarisations. The film is free-standing and has that mean ε, and the sunlight is AM1.5G. The sphere is far smaller than the wavelength, and a value for a range is a mean over photon energy. The dip is the lowest clear local minimum from 390 to 750 nm, and its place is only rough.", "These are the figures of the magnetic order that is given, and can change much with that order. The plasma energy and colour can be far off if the moments are false.", "The lowest plasmon is taken as the first energy at which ε₁ rises through zero with an ε₂ under 2, or under 5 if that zero is sharp. The strongest peak of energy loss can lie far higher. Over 8 eV ε₁ often grazes zero, so the plasmon can be many eV wide, and another zero could have counted. Its energy hasn't been tested against measurement.", "The remaining notes are on the crystal's structure and ground state.", "r²SCAN puts the magnetic metals Cr, Fe and Co too low in energy beside many of their compounds, so one that has been made can seem unstable, most of all where that element is among its competing phases.", "r²SCAN can give a metal moments that are too large, or that the real one lacks, and can choose the wrong order."], "caution": "The crystal's structure or ground state is in some doubt; see the notes after the results.", "values": {"unscreened_plasma_energy_of_free_electrons_eV": 5.42, "polarisation_of_plasmon_and_onset": "none, as they are those of the mean ε", "lowest_plasmon_eV": 15.12, "interband_onset_eV": null, "reflectance_percent": {"450 nm": 52, "550 nm": 59, "633 nm": 59, "650 nm": 59}, "permittivity_at_633_nm": {"ε1": -3.3, "ε2": 24}, "dip_in_reflectance": {"wavelength_nm": 400, "reflectance_percent": 50}, "interband_ε2": {"0.5 eV": 69, "0.75 eV": 44, "1 eV": 31, "1.25 eV": 28, "1.5 eV": 26, "2 eV": 23, "3 eV": 15, "5 eV": 6.2}, "plasmonic_quality_−ε1/ε2_at_633_nm": 0.14, "colour_CIELAB": {"L*": 81, "a*": -1, "b*": 5, "C*": 5}, "sunlight_absorbed_by_an_opaque_piece_percent": 37, "daylight_through_a_10_nm_film_percent": 21, "width_of_hyperbolic_range_eV": 0.0, "absorption_of_a_small_sphere_in_water_um2_per_um3": {"400 to 700 nm": 14, "700 to 1350 nm": 4.9}, "mean_interband_ε2_from_800_to_2500_nm": 37}, "structure": {"cell": {"a": 4.081, "c": 5.785}, "sites": [["Fe", "1a", 0, 0, 0], ["Fe", "1d", 0.5, 0.5, 0.5], ["Fe", "4i", 0, 0.5, 0.2584], ["Co", "1b", 0, 0, 0.5], ["Rh", "1c", 0.5, 0.5, 0]], "relaxed_in": "r²SCAN", "starting_structure": "a calculated one from the Open Quantum Materials Database"}, "ground_state": {"method": "r²SCAN", "program": "dft", "energy_above_hull_meV_per_atom": 24, "magnetic_order": "ferromagnetic"}, "notes_on_the_results": {"notes": ["The free electrons' plasma energy is 5.42 eV (5.4 across c and 5.5 along c). The mean ε₁ first rises through zero at 3.11 eV, but with an ε₂ of 16 that is too damped to count as a plasmon. The lowest zero that is sharp, or has little loss, is the plasmon at 15.12 eV.", "The mean ε₂ of the transitions between bands is already over 1 at 0.3 eV, the lowest energy that is looked at, so no onset is given. A clear window, in which it stays under 1 just above the plasmon, is looked for only where the plasmon lies under 5 eV.", "The absorption of a small sphere of it in water has no strong, clear peak between 0.5 and 5 eV, but rises to 84 μm² per μm³ by 5 eV. The sphere's plasmon needs ε₁ near −3.5 and a small ε₂.", "From 3.06 eV to 3.21 eV, ε₁ is negative for one polarisation and positive for another. But to count as hyperbolic it has to be larger in size than ε₂ in both, and no such range is 0.05 eV wide. Within that stretch it comes nearest at 3.08 eV, where ε is −0.26 + 16i across c and 0.24 + 16i along c.", "The remaining notes are on the crystal's structure and ground state.", "The ground state leaves out spin–orbit coupling, which is strong on Rh, and can change or remove the moments, and with them the order and any gap."]}, "run_times": {"this_property": ["r²SCAN single point with independent-particle optics (8 atoms, 864 k-points, 150 bands, k·p interpolation between the k-points, spin-polarised): 4.6 min on 4 vCPUs (AMD EPYC)."]}}